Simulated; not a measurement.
{"title": "H(g) + Cl* → HCl(g), at a surface C atom on otherwise H-covered diamond(001)-2×1", "sort": "abstraction by a radical", "process": "epitaxy on diamond from the vapour, or its doping, pretreatment or contamination", "equation": "H(g) + Cl* → HCl(g)", "surface": "H-covered diamond(001)-2×1: rows of dimers, eight to a cell. Each dangling bond bears H, except at the reacting site. The site is the two atoms of one dimer (C and C), of which the first bears Cl and the second H. The step takes place at the first of those two atoms. In the equation, * marks a group on the surface.", "molecules": ["atomic hydrogen"], "series": [{"series": "abstraction by a radical, as the reaction changes (crystal: diamond; face: (001)-2×1; cover of the other sites: H; other atom's group: H; at a surface C atom)", "what_changes": "the reaction", "here": "H(g) + Cl* → HCl(g)"}, {"series": "abstraction by a radical, as the crystal changes (reaction: H(g) + Cl* → HCl(g); face: (001)-2×1; cover of the other sites: H; other atom's group: H)", "what_changes": "the crystal", "here": "diamond, at a surface C atom"}, {"series": "abstraction by a radical, as the face changes (reaction: H(g) + Cl* → HCl(g); crystal: diamond; cover of the other sites: H; other atom's group: H; at a surface C atom)", "what_changes": "the face", "here": "(001)-2×1"}], "method": {"slab": "The slab has 7 atomic layers, and was built at the bulk's r²SCAN+rVV10 lattice constants. Its lowest two layers are held, as is the underside's ending of H on dimers. The top's reconstruction and cover were chosen, and weren't tested against others. For this record DFT relaxed all but the 48 held atoms of the slab's 144 (C₁₁₂H₃₁Cl), in a periodic cell of 10.06 by 10.06 Å at 90° (1.01 nm²) that is 22.5 Å high.", "dft": "Plane-wave PAW DFT in our DFT code, with a cutoff of 510 eV (around which the plane waves fade out), a 2×2 mesh of k-points shifted from Γ by 0.5 and 0.5 of a step, Gaussian smearing of 0.02 eV and a dipole correction. Each gas is one molecule in a box, at the same cutoff. Structures were converged on r²SCAN+rVV10's own forces, to 0.03 eV/Å unless a doubt says otherwise, by our optimiser, in which a learned potential only chooses the next point. Each energy is then a single point with a search for lower electronic states, magnetic ones included. The values in HSE06-D3(BJ), rev-vdW-DF2, RPBE and ωB97M-V are such single points on r²SCAN+rVV10's structures, and not those methods' own minima or saddles. RPBE has no dispersion term, so can put a state that dispersion binds, as it does a large adsorbed molecule, far too high. The values on a finer k-mesh are single points on the same structures. VASP 6.6.1 repeated r²SCAN+rVV10's single points, with its own PAW datasets and a cutoff of 600 eV.", "search": "Paths were searched with the potential PET-MAD (PET-MAD-S 1.6, learned from r²SCAN without spin), with D3(BJ) added. From 1 choice of reacting atoms it relaxed 80 poses with the bonds half made, tried to climb from 2 of them to saddles, and drove the bonds from 10 other starts, and found 10 paths, repeats included. One of the lowest paths was then tried in DFT. Each saddle has a negative curvature in DFT, and was followed down on both sides. A lower path, or another reaction altogether, may exist. Any barrier between the gas and the path's start wasn't searched for in DFT.", "clusters": "A value “on a cluster” is the slab's in ωB97M-V, plus the named method's less ωB97M-V's on C4H10Cl, which is cut from each structure around the reacting atoms, with H on its 8 cut bonds. A gas is its own cluster. Those runs are our DFT code's, all-electron and scalar-relativistic, with the functionals in x2c-TZVPPall with added diffuse functions, and with no counterpoise correction. CCSD(T) is on restricted Hartree–Fock orbitals, with a frozen core and frozen natural orbitals, in x2c-TZVPPall, and MP2 adds the step to x2c-QZVPPall with diffuse functions, without extrapolating. Whatever the cluster leaves out, such as most of a molecule's binding by dispersion, stays the hybrid's. As a test of the cut, the change from r²SCAN+rVV10 to ωB97M-V in the reaction energy differs by 0.05 eV between cluster and slab, or 7% of that value.", "zero_point_terms": "They are harmonic, from the vibrations of 7 atoms at and around the reacting bonds, with all the others held. Each is for r²SCAN+rVV10's own states, and needn't suit a method whose value is between others."}, "known_errors": ["This sort of step missed our check against measurements. Against 3 measured activation energies for an H atom to take hydrogen from silicon or diamond, with zero-point terms added and the lowest of our mechanisms for each, r²SCAN+rVV10 was off by 0.15 eV on average (131% of their mean size), and too low in each. Most of that error is diamond's, as silicon has almost no barrier.", "In 94 random steps of this kind, a second search with two to four times the tries found a path more than 0.1 eV lower, or one with no barrier, in 6, where barriers averaged 1.0 eV. Six slower ones hadn't ended, and neither search can find a mechanism that wasn't among its routes.", "On our structures, mostly of non-metals, VASP's single points repeated 133 of r²SCAN+rVV10's barriers to 0.008 eV on average (1% of their mean size), and 159 reaction energies to 0.012 eV (1%). A finer k-mesh moved such values by under 0.01 eV on average (under 1%), and by 0.17 eV at most.", "Energies are electronic ones, extrapolated to no smearing, with no zero-point, thermal or entropy terms and no spin–orbit coupling. They hold for this slab and coverage, and the slab's size wasn't varied for this case."], "reacting_bonds": {"site_and_mechanism": "the radical bonds to the Cl atom", "bonds_to_form": ["H145–Cl144"], "bonds_to_break": ["C6–Cl144"]}, "outcome": "One saddle was found on the path. The path's largest rise is from the path's end to the products apart.", "values": [{"quantity": "barrier", "definition": "The energy of the saddle less that of intermediate 1. That minimum lies above the reactants apart in ωB97M-V, so there the rise from the gas is larger.", "eV": {"r²SCAN+rVV10": 0.1, "CCSD(T) on a cluster": 0.29, "HSE06-D3(BJ)": 0.2, "rev-vdW-DF2": 0.07, "RPBE": 0.06, "ωB97M-V": 0.3, "r²SCAN+rVV10 on a finer k-mesh": 0.1, "r²SCAN+rVV10 in VASP": 0.1}, "agreement": "The slab's 4 methods with dispersion span 0.23 eV.", "zero_point_term_to_add_eV": {"r²SCAN+rVV10": -0.01}}, {"quantity": "saddle's energy from the gas", "definition": "The energy of the saddle less that of the reactants apart. It's negative where the saddle lies below the gas's level.", "eV": {"r²SCAN+rVV10": 0.01, "CCSD(T) on a cluster": 0.3, "HSE06-D3(BJ)": 0.18, "rev-vdW-DF2": -0.02, "RPBE": 0.14, "ωB97M-V": 0.34, "r²SCAN+rVV10 on a finer k-mesh": 0.01, "r²SCAN+rVV10 in VASP": 0.02}, "agreement": "The slab's 4 methods with dispersion lie on both sides of zero, and span 0.36 eV.", "zero_point_term_to_add_eV": {"r²SCAN+rVV10": 0.02}}, {"quantity": "reverse barrier", "definition": "The energy of the saddle less that of the path's end.", "eV": {"r²SCAN+rVV10": 0.88, "CCSD(T) on a cluster": 1.0, "HSE06-D3(BJ)": 0.91, "rev-vdW-DF2": 0.82, "RPBE": 1.16, "ωB97M-V": 1.01, "r²SCAN+rVV10 on a finer k-mesh": 0.88, "r²SCAN+rVV10 in VASP": 0.88}, "agreement": "The slab's 4 methods with dispersion span 0.19 eV, or 22% of r²SCAN+rVV10's value.", "zero_point_term_to_add_eV": {"r²SCAN+rVV10": -0.14}}, {"quantity": "largest rise", "definition": "Each method's own largest rise from one state to a later one, between the reactants and the products, among the states that it calculated. In r²SCAN+rVV10 it's from the path's end to the products apart.", "eV": {"r²SCAN+rVV10": 0.18, "CCSD(T) on a cluster": 0.3, "HSE06-D3(BJ)": 0.2, "rev-vdW-DF2": 0.18, "RPBE": 0.14, "ωB97M-V": 0.34, "r²SCAN+rVV10 on a finer k-mesh": 0.18, "r²SCAN+rVV10 in VASP": 0.18}, "agreement": "The slab's 4 methods with dispersion span 0.16 eV, or 89% of r²SCAN+rVV10's value.", "zero_point_term_to_add_eV": {"r²SCAN+rVV10": -0.03}}, {"quantity": "adsorption energy", "definition": "The energy of intermediate 1 less that of the reactants apart. It's negative where the gas binds, before it reacts. Only places near the reacting sites were searched.", "eV": {"r²SCAN+rVV10": -0.09, "CCSD(T) on a cluster": 0.01, "HSE06-D3(BJ)": -0.02, "rev-vdW-DF2": -0.09, "RPBE": 0.08, "ωB97M-V": 0.04, "r²SCAN+rVV10 on a finer k-mesh": -0.09, "r²SCAN+rVV10 in VASP": -0.09}, "agreement": "The slab's 4 methods with dispersion disagree on the sign, and span 0.13 eV. RPBE, without dispersion, has the opposite sign to r²SCAN+rVV10.", "zero_point_term_to_add_eV": {"r²SCAN+rVV10": 0.03}}, {"quantity": "reaction energy", "definition": "The energy of the products apart less that of the reactants apart. It's negative where the step releases energy. The surface after was relaxed from this path's end, and may not be in its lowest form.", "eV": {"r²SCAN+rVV10": -0.69, "CCSD(T) on a cluster": -0.51, "HSE06-D3(BJ)": -0.54, "rev-vdW-DF2": -0.65, "RPBE": -1.09, "ωB97M-V": -0.48, "r²SCAN+rVV10 on a finer k-mesh": -0.69, "r²SCAN+rVV10 in VASP": -0.68}, "agreement": "The slab's 4 methods with dispersion agree on the sign, and span 0.21 eV, or 30% of r²SCAN+rVV10's value. RPBE, without dispersion, has the same sign as r²SCAN+rVV10.", "zero_point_term_to_add_eV": {"r²SCAN+rVV10": 0.12}}, {"quantity": "reaction energy before anything leaves", "definition": "The energy of the path's end less that of the reactants apart.", "eV": {"r²SCAN+rVV10": -0.87, "CCSD(T) on a cluster": -0.7, "HSE06-D3(BJ)": -0.72, "rev-vdW-DF2": -0.83, "RPBE": -1.02, "ωB97M-V": -0.67, "r²SCAN+rVV10 on a finer k-mesh": -0.87, "r²SCAN+rVV10 in VASP": -0.87}, "agreement": "The slab's 4 methods with dispersion agree on the sign, and span 0.20 eV, or 23% of r²SCAN+rVV10's value. RPBE, without dispersion, has the same sign as r²SCAN+rVV10.", "zero_point_term_to_add_eV": {"r²SCAN+rVV10": 0.16}}, {"quantity": "desorption energy of what leaves", "definition": "The energy of the products apart less that of the path's end. It includes the surface's relaxation afterwards, and no barrier to it was searched for.", "eV": {"r²SCAN+rVV10": 0.18, "CCSD(T) on a cluster": 0.19, "HSE06-D3(BJ)": 0.18, "rev-vdW-DF2": 0.18, "RPBE": -0.08, "ωB97M-V": 0.19, "r²SCAN+rVV10 on a finer k-mesh": 0.18, "r²SCAN+rVV10 in VASP": 0.18}, "agreement": "The slab's 4 methods with dispersion agree on the sign, and span 0.01 eV, or 6% of r²SCAN+rVV10's value. RPBE, without dispersion, has the opposite sign to r²SCAN+rVV10.", "zero_point_term_to_add_eV": {"r²SCAN+rVV10": -0.03}}], "rate_constants": {"about": "log₁₀ of rates in s⁻¹ over one saddle at one site, by harmonic transition-state theory. Each takes its method's energies, and r²SCAN+rVV10's quantum vibrations of the atoms that the zero-point terms cover, with those under 50 cm⁻¹ raised to that. The spread is that of the methods with dispersion. It isn't the whole error, since tunnelling, other paths, anharmonic motion and the other atoms' entropy are left out. None is given where a barrier is too low for the theory, or from a molecule that the method binds by under 3kT. They haven't been checked against measurements, and aren't rates of growth or etching.", "tables": [{"of": "From the gas over the saddle. It's for a free site and an ideal gas at 1 Torr, and holds while adsorbed molecules mostly desorb again. None is given where they would mostly fill the site.", "rates": [{"celsius": 700, "log10_per_second": {"r²SCAN+rVV10": null, "CCSD(T) on a cluster": 4.3, "HSE06-D3(BJ)": 4.9, "rev-vdW-DF2": null, "RPBE": 5.1, "ωB97M-V": 4.1}}, {"celsius": 900, "log10_per_second": {"r²SCAN+rVV10": null, "CCSD(T) on a cluster": 4.6, "HSE06-D3(BJ)": 5.1, "rev-vdW-DF2": null, "RPBE": 5.3, "ωB97M-V": 4.4}}, {"celsius": 1100, "log10_per_second": {"r²SCAN+rVV10": null, "CCSD(T) on a cluster": 4.8, "HSE06-D3(BJ)": 5.2, "rev-vdW-DF2": null, "RPBE": 5.4, "ωB97M-V": 4.6}}]}]}, "notes": ["Where two minima follow each other on the path, the saddle between them wasn't located. They can differ in conformation or in bonding.", "In the potential, 10 of the 10 paths that were found reached the product with no saddle."], "states": {"about": "All of these are r²SCAN+rVV10's, unless a key names another method. An atom's number is its place in the cell, and a bonded neighbour is any atom within about 1.3 times the sum of the covalent radii, which at a saddle can be a mere contact. Energies count from the surface before the step, with any arriving gas far away. An imaginary wavenumber is from DFT's curvature along a direction that the optimiser's model gave, so its size is a lower limit. Stiff vibrations are the harmonic ones above 1300 cm⁻¹, of the atoms around the reacting bonds alone. Atoms' moments are Hirshfeld's. A slab's gap and edges are those of the whole thin slab at its k-points, surface states and underside included, so they aren't the material's own. Those points omit Γ, so they can overstate even the slab's gap, and serve only to compare states. Where a molecule has no bound empty level, its LUMO is a state of its box. The dipole is the whole cell's, and is positive where its positive end is on top.", "in_order": [{"state": "the surface before the step", "is": "a minimum", "lengths_Å": {"C6–Cl144": 1.82}, "stiff_vibrations_per_cm": [3058], "bonded_neighbours_Å": {"C6": "C26 1.55, C22 1.55, C7 1.62, Cl144 1.82", "Cl144": "C6 1.82"}, "bader_charges_e": {"C6": 0.1, "Cl144": -0.33}, "gap_eV": {"r²SCAN+rVV10": 4.56, "HSE06-D3(BJ)": 4.91}, "band_edges_from_the_vacuum_eV": {"r²SCAN+rVV10": {"highest_filled": -5.09, "lowest_empty": -0.53}, "HSE06-D3(BJ)": {"highest_filled": -5.56, "lowest_empty": -0.64}}, "dipole_e_Å": -0.13}, {"state": "the arriving gas", "is": "an atom of H", "bonded_neighbours_Å": {"H145": "none"}, "bader_charges_e": {"H145": 0.0}, "moments_muB": {"molecule": 1.0, "H145": 1.0}}, {"state": "the path's start", "is": "a minimum", "energy_eV": -0.04, "lengths_Å": {"H145–Cl144": 2.71, "C6–Cl144": 1.82}}, {"state": "intermediate 1", "is": "a minimum", "energy_eV": -0.09, "lengths_Å": {"H145–Cl144": 2.86, "C6–Cl144": 1.82}, "stiff_vibrations_per_cm": [3061], "bonded_neighbours_Å": {"C6": "C22 1.55, C26 1.55, C7 1.62, Cl144 1.82", "Cl144": "C6 1.82", "H145": "none"}, "bader_charges_e": {"C6": 0.1, "Cl144": -0.32, "H145": -0.01}, "moments_muB": {"cell": 1.0, "H145": 0.85}, "gap_eV": {"r²SCAN+rVV10": 2.24, "HSE06-D3(BJ)": 3.71}, "dipole_e_Å": -0.16}, {"state": "the saddle", "is": "a saddle", "energy_eV": 0.01, "lengths_Å": {"H145–Cl144": 1.82, "C6–Cl144": 1.92}, "angles_deg": {"C6–Cl144–H145": 178}, "imaginary_wavenumber_per_cm": 433, "stiff_vibrations_per_cm": [3061], "bonded_neighbours_Å": {"C6": "C26 1.54, C22 1.54, C7 1.61, Cl144 1.92", "Cl144": "C6 1.92", "H145": "none"}, "bader_charges_e": {"C6": 0.04, "Cl144": -0.32, "H145": 0.02}, "moments_muB": {"cell": 1.0, "H145": 0.65, "C6": 0.14, "Cl144": 0.12}, "gap_eV": {"r²SCAN+rVV10": 2.31, "HSE06-D3(BJ)": 3.04}, "dipole_e_Å": -0.22}, {"state": "the path's end", "is": "a minimum", "energy_eV": -0.87, "lengths_Å": {"H145–Cl144": 1.28, "C6–Cl144": 3.07}, "stiff_vibrations_per_cm": [2891, 3024], "bonded_neighbours_Å": {"C6": "C22 1.51, C26 1.51, C7 1.59", "Cl144": "H145 1.28", "H145": "Cl144 1.28"}, "bader_charges_e": {"C6": -0.08, "Cl144": -0.29, "H145": 0.27}, "moments_muB": {"cell": 1.0, "C6": 0.62}, "gap_eV": {"r²SCAN+rVV10": 2.47, "HSE06-D3(BJ)": 3.18}, "dipole_e_Å": 0.2}, {"state": "the surface after the step", "is": "a minimum", "stiff_vibrations_per_cm": [3022], "bonded_neighbours_Å": {"C6": "C22 1.51, C26 1.51, C7 1.59"}, "bader_charges_e": {"C6": -0.09}, "moments_muB": {"cell": 1.0, "C6": 0.65}, "gap_eV": {"r²SCAN+rVV10": 2.67, "HSE06-D3(BJ)": 3.39}, "band_edges_from_the_vacuum_eV": {"r²SCAN+rVV10": {"highest_filled": -4.4, "lowest_empty": -1.73}, "HSE06-D3(BJ)": {"highest_filled": -4.83, "lowest_empty": -1.44}}, "dipole_e_Å": 0.03}, {"state": "the leaving gas", "is": "a molecule of HCl", "lengths_Å": {"H145–Cl144": 1.28}, "stiff_vibrations_per_cm": [2971], "bonded_neighbours_Å": {"Cl144": "H145 1.28", "H145": "Cl144 1.28"}, "bader_charges_e": {"Cl144": -0.29, "H145": 0.29}, "homo_lumo_gap_eV": {"r²SCAN+rVV10": 7.77, "HSE06-D3(BJ)": 8.28}}]}, "structures": {"about": "Positions in Å of the reacting groups and the atoms that hold them, with the vacuum along +z. The slab is periodic in its plane, so two bonded atoms may be printed a cell apart. The minima and saddles are r²SCAN+rVV10's.", "the path's start": "C6 4.25 3.77 12.18; C7 5.87 3.77 12.17; C22 3.86 2.50 11.40; C26 3.86 5.05 11.40; Cl144 3.65 3.77 13.90; H145 3.82 4.25 16.57", "the saddle": "C6 4.25 3.77 12.15; C7 5.86 3.77 12.17; C22 3.86 2.50 11.40; C26 3.86 5.05 11.40; Cl144 3.64 3.77 13.97; H145 3.02 3.72 15.68", "the path's end": "C6 4.25 3.77 12.10; C7 5.83 3.77 12.18; C22 3.85 2.50 11.39; C26 3.85 5.04 11.39; Cl144 3.53 3.78 15.09; H145 3.22 3.79 16.33"}, "run_times": ["relaxations with the learned potential PET-MAD and D3(BJ) (144 atoms): 42 s on 8 vCPUs (AMD EPYC).", "search for the step's paths with the learned potential PET-MAD and D3(BJ) (145 atoms): 1,683 s on 16 vCPUs (AMD EPYC).", "r²SCAN+rVV10 relaxation in our DFT code, with the learned potential PET-MAD choosing the steps, 2 runs (143 to 144 atoms): 68 to 158 s each on 16 vCPUs (AMD EPYC).", "r²SCAN+rVV10 single point in our DFT code, with a search for lower electronic states, 7 runs (143 to 145 atoms): 103 to 997 s each on 16 vCPUs (AMD EPYC, Intel Xeon).", "r²SCAN+rVV10 relaxation of a molecule in our DFT code, with the learned potential PET-MAD choosing the steps, 2 runs (1 to 2 atoms): 15 to 35 s each on 8 vCPUs (AMD EPYC).", "r²SCAN+rVV10 single point of a molecule in our DFT code, with a search for lower electronic states, 4 runs (1 to 2 atoms): 16 to 39 s each on 8 vCPUs (AMD EPYC, AMD EPYC 9755).", "r²SCAN+rVV10 search for saddles and their ends in our DFT code, with the learned potential PET-MAD choosing the steps (145 atoms): 3,127 s on 16 vCPUs (Intel Xeon).", "rev-vdW-DF2 single point of a molecule in our DFT code, with a search for lower electronic states, 2 runs (1 to 2 atoms): 10 to 12 s each on 8 vCPUs (AMD EPYC, AMD EPYC 9755).", "RPBE single point of a molecule in our DFT code, with a search for lower electronic states, 2 runs (1 to 2 atoms): 5 to 7 s each on 8 vCPUs (AMD EPYC, AMD EPYC 9755).", "HSE06-D3(BJ) single point of a molecule in our DFT code, with a search for lower electronic states, 2 runs (1 to 2 atoms): 8 to 12 s each on 8 vCPUs (AMD EPYC, AMD EPYC 9755).", "ωB97M-V single point of a molecule in our DFT code, with a search for lower electronic states, 2 runs (1 to 2 atoms): 18 to 119 s each on 8 vCPUs (AMD EPYC, Intel Xeon).", "rev-vdW-DF2 single point in our DFT code, with a search for lower electronic states (144 atoms): 58 s on 16 vCPUs (AMD EPYC).", "RPBE single point in our DFT code, with a search for lower electronic states (144 atoms): 37 s on 16 vCPUs (AMD EPYC).", "HSE06-D3(BJ) single point in our DFT code, with a search for lower electronic states (144 atoms): 20 s on one H100.", "ωB97M-V single point in our DFT code, with a search for lower electronic states (144 atoms): 39 s on one H100.", "rev-vdW-DF2 single points on 4 structures in our DFT code, with a search for lower electronic states (145 atoms): 862 s on 16 vCPUs (Intel Xeon).", "RPBE single points on 4 structures in our DFT code, with a search for lower electronic states (145 atoms): 313 s on 16 vCPUs (Intel Xeon).", "HSE06-D3(BJ) single points on 4 structures in our DFT code, with a search for lower electronic states (145 atoms): 61 s on one H100.", "ωB97M-V single points on 4 structures in our DFT code, with a search for lower electronic states (145 atoms): 157 s on one H100.", "r²SCAN+rVV10 single points on 4 structures in our DFT code, with a search for lower electronic states (145 atoms): 1,960 s on 16 vCPUs (Intel Xeon).", "r²SCAN+rVV10 force constants by finite differences in our DFT code, 5 runs (143 to 145 atoms): 448 to 1,803 s each on 16 vCPUs (AMD EPYC, Intel Xeon).", "r²SCAN+rVV10 force constants by finite differences in our DFT code, 2 runs (1 to 2 atoms): 24 to 28 s each on 8 vCPUs (AMD EPYC, AMD EPYC 9755).", "single points of a molecule or a capped cluster in HSE06-D3(BJ), ωB97M-V, r²SCAN+rVV10, in a triple-zeta basis, in our DFT code, 7 runs (1 to 15 atoms): 3 to 17 s each on 8 vCPUs (AMD EPYC, Intel Xeon).", "CCSD(T) of a molecule or a capped cluster in a triple-zeta basis, with MP2 in a quadruple-zeta one, in our DFT code, 7 runs (1 to 15 atoms): 2 to 165 s each on 8 vCPUs (AMD EPYC, Intel Xeon)."]}